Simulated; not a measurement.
{"material": "La on AlN(000-1)", "family": "contacts to nitride semiconductors", "design": {"semiconductor": "AlN", "face": "(000-1)", "contact": "La"}, "name": "La on AlN(000-1)", "semiconductor": "AlN", "semiconductor_face": "(000-1)", "contact": "La", "contact_structure": "fcc", "contact_space_group": "Fm-3m", "spin": "none, so any magnetic order is left out", "terminating_element": null, "segregated_element": null, "method": "Periodic cells of alternating semiconductor and contact, each with two interfaces and its own orientation of the contact, which takes the strain. The learned potential PET-MAD chose each cell's endings and arrangement. Our DFT code then relaxed all but the semiconductor's middle in r²SCAN (PAW, 480 eV). A barrier joins r²SCAN's Fermi level to the bulk's HSE06 band edges through the electrostatic potential in that middle, with spin–orbit coupling in the valence edge. It is the named face's, and the interface energy is the mean of that face's and the opposite one's. The interface energy is against the bulk semiconductor and the strained contact, whose strain energy is the learned potential's, at the chemical potentials given, which are in the middle of any range that is left free, and against the pure element for any added atoms. That with no reservoir has each cell at the potentials that favour it least, of those that the two crystals allow. A relaxation has settled once its forces are under 0.12 eV/Å and the next step promises under 0.03 eV, or once they are under 0.35 eV/Å and two steps have gained under 0.03 eV.", "check_against_measurements": {"summary": "This method failed its comparison with measurements on such contacts. Against published electron barriers of 13 contacts on GaN and AlN, it was 1.16 eV off (root mean square), though studies of n-type and p-type layers differ by more than that among themselves. Within one study, the difference between two contacts was 1.00 eV off, which is worse than the 0.42 eV of predicting none. AlGaN₂, BN, most compounds and interface energies are unchecked. That comparison came before the search was made to favour stoichiometric faces, and a rerun of most of its cases was still worse than predicting none. The calculated gaps of GaN and AlN are 3.15 and 5.61 eV, against a measured 3.43 (Liu et al., MRS Proceedings) and 6.02 (Physical Review B 82, 075208, 2010). So these values are this method's, and aren't known to be a real contact's.", "properties": {}}, "notes": ["on this polar face the barrier is rough, as the potential's slope in the semiconductor's middle is followed in a straight line to the face", "every interface is clean and at 0 K; the search lets the outer 3 to 4 Å of each crystal mix, which for a reactive metal can take up most or all of the contact, as that may be only 11 Å thick", "the search is short and can miss the lowest arrangement, and the barriers have no image lowering or band bending", "the k-mesh is shifted to leave out the zone's centre, so states at a band's very edge aren't sampled; a negative barrier means that the Fermi level lies in the band, and its size is rough", "VASP supplied the band edges' small steps from the k-mesh to the true extrema, and the spin–orbit shift", "in choosing the cells, any more or less N than a stoichiometric face has was priced at whichever end of the semiconductor's range of chemical potentials favours it least", "the search could add or remove outer atoms, so the element that meets the contact needn't be the one that usually ends this face"], "caution": "Some of these results are doubtful; see the notes after them.", "electron_barrier_eV": 2.24, "hole_barrier_eV": 3.36, "hse06_band_gap_eV": 5.61, "interface_energy_J_per_m2": 1.19, "interface_energy_with_no_reservoir_J_per_m2": 1.19, "values_are": "means over the cells", "cells_without_a_result": 0, "barrier_standard_error_eV": 0.19, "barrier_standard_error_is": "from the 0.27 eV by which such a contact's cells usually scatter", "chemical_potentials_against_the_elements_eV": {"Al": -1.63, "N": -1.63, "La": 0.0}, "cells": [{"contact_face": "(111)", "contact_strains_percent": [-4.0, -4.0], "area_angstrom2": 33.4, "formula": "Al37La14N37", "electron_barrier_eV": 2.21, "hole_barrier_eV": 3.4, "interface_energy_J_per_m2": 1.22, "rough_electron_barrier_at_the_opposite_face_eV": 2.67, "k_mesh": [6, 6, 1], "largest_force_eV_per_angstrom": 0.103, "relaxation_settled": true, "thickest_mixed_layer_angstrom": 1.1, "contact_atoms": 14, "contact_atoms_over_3.6_angstrom_from_the_semiconductors": 6, "structure_from_the_learned_potential": {"lattice_angstrom": [[6.212, 0.0, 0.0], [3.106, 5.38, 0.0], [-1.462, -1.72, 37.766]], "species": ["La", "La", "La", "Al", "Al", "Al", "Al", "N", "N", "N", "N", "Al", "Al", "Al", "Al", "N", "N", "N", "N", "Al", "Al", "Al", "Al", "N", "N", "N", "N", "Al", "Al", "Al", "Al", "N", "N", "N", "N", "Al", "Al", "Al", "Al", "N", "N", "N", "N", "Al", "Al", "Al", "Al", "N", "N", "N", "N", "Al", "Al", "Al", "Al", "N", "N", "N", "N", "Al", "Al", "Al", "Al", "N", "N", "N", "N", "Al", "Al", "Al", "Al", "N", "N", "N", "N", "La", "La", "Al", "N", "La", "La", "La", "La", "La", "La", "La", "La", "La"], "cartesian_positions_angstrom": [[1.308, 0.086, -13.213], [4.26, 1.315, -13.094], [6.855, 3.587, -12.99], [6.196, 5.381, -10.303], [4.694, 2.784, -10.278], [9.226, 5.376, -10.29], [1.623, 2.6, -10.162], [6.291, 3.585, -9.683], [4.614, 0.962, -9.694], [1.514, 0.819, -9.645], [3.113, 3.598, -9.635], [6.232, 3.589, -7.744], [4.647, 0.915, -7.756], [1.542, 0.869, -7.726], [3.112, 3.593, -7.721], [1.561, 2.674, -7.184], [6.217, 5.378, -7.182], [4.673, 2.702, -7.18], [6.19, 0.005, -7.172], [-0.008, 0.002, -5.258], [7.768, 2.684, -5.262], [6.216, 5.38, -5.262], [4.664, 2.692, -5.262], [4.656, 0.901, -4.688], [6.217, 3.586, -4.693], [1.552, 0.891, -4.694], [3.107, 3.586, -4.694], [4.659, 0.897, -2.781], [6.212, 3.586, -2.781], [1.553, 0.897, -2.781], [3.106, 3.586, -2.781], [0.0, 0.0, -2.193], [7.765, 2.69, -2.193], [6.212, 5.38, -2.193], [4.659, 2.69, -2.193], [0.0, 0.0, -0.294], [7.765, 2.69, -0.294], [6.212, 5.38, -0.294], [4.659, 2.69, -0.294], [4.659, 0.897, 0.294], [6.212, 3.586, 0.294], [1.553, 0.897, 0.294], [3.106, 3.586, 0.294], [4.659, 0.897, 2.193], [6.212, 3.586, 2.193], [1.553, 0.897, 2.193], [3.106, 3.586, 2.193], [0.0, 0.0, 2.781], [7.765, 2.69, 2.781], [6.212, 5.38, 2.781], [4.659, 2.69, 2.781], [0.0, 0.0, 4.677], [7.766, 2.69, 4.671], [6.213, 5.38, 4.67], [4.659, 2.689, 4.67], [4.655, 0.898, 5.284], [6.211, 3.586, 5.283], [1.557, 0.897, 5.28], [3.107, 3.582, 5.281], [6.209, 3.587, 7.165], [1.561, 0.899, 7.162], [3.109, 3.578, 7.164], [4.65, 0.902, 7.168], [0.0, -0.0, 7.742], [7.761, 2.693, 7.787], [6.21, 5.373, 7.798], [4.663, 2.693, 7.808], [0.003, 0.016, 9.587], [7.754, 2.691, 9.663], [6.213, 5.37, 9.688], [4.672, 2.688, 9.698], [1.543, 0.897, 10.33], [3.098, 3.594, 10.338], [4.661, 0.888, 10.34], [6.228, 3.582, 10.356], [3.0, 1.828, 12.293], [9.197, 5.244, 12.431], [6.152, 3.555, 12.267], [7.704, 3.511, 13.383], [6.198, 1.898, 14.961], [2.746, 3.463, 15.597], [6.198, 5.078, 15.031], [6.491, 3.494, 18.535], [3.407, 5.632, 18.324], [3.173, 1.5, 18.474], [7.77, 5.809, 21.484], [1.404, 1.781, 21.846], [4.655, 3.735, 21.125]]}, "structure_relaxed_in_r2scan": {"lattice_angstrom": [[6.212, 0.0, 0.0], [3.106, 5.38, 0.0], [-1.088, -1.7, 37.962]], "species": ["La", "La", "La", "Al", "Al", "Al", "Al", "N", "N", "N", "N", "Al", "Al", "Al", "Al", "N", "N", "N", "N", "Al", "Al", "Al", "Al", "N", "N", "N", "N", "Al", "Al", "Al", "Al", "N", "N", "N", "N", "Al", "Al", "Al", "Al", "N", "N", "N", "N", "Al", "Al", "Al", "Al", "N", "N", "N", "N", "Al", "Al", "Al", "Al", "N", "N", "N", "N", "Al", "Al", "Al", "Al", "N", "N", "N", "N", "Al", "Al", "Al", "Al", "N", "N", "N", "N", "La", "La", "Al", "N", "La", "La", "La", "La", "La", "La", "La", "La", "La"], "cartesian_positions_angstrom": [[1.226, 0.241, -13.305], [4.216, 1.58, -13.278], [6.984, 3.69, -13.341], [6.206, 5.377, -10.342], [4.705, 2.759, -10.25], [9.242, 5.378, -10.28], [1.582, 2.621, -10.302], [6.274, 3.597, -9.662], [4.622, 0.947, -9.677], [1.526, 0.845, -9.675], [3.104, 3.581, -9.664], [6.234, 3.593, -7.76], [4.646, 0.909, -7.767], [1.544, 0.879, -7.77], [3.102, 3.588, -7.762], [1.56, 2.675, -7.172], [6.21, 5.384, -7.169], [4.666, 2.702, -7.179], [6.195, 0.002, -7.172], [-0.005, 0.0, -5.272], [7.766, 2.686, -5.273], [6.211, 5.38, -5.271], [4.662, 2.695, -5.276], [4.656, 0.902, -4.68], [6.214, 3.586, -4.679], [1.551, 0.895, -4.679], [3.106, 3.585, -4.681], [4.659, 0.897, -2.781], [6.212, 3.586, -2.781], [1.553, 0.897, -2.781], [3.106, 3.586, -2.781], [0.0, 0.0, -2.193], [7.765, 2.69, -2.193], [6.212, 5.38, -2.193], [4.659, 2.69, -2.193], [0.0, 0.0, -0.294], [7.765, 2.69, -0.294], [6.212, 5.38, -0.294], [4.659, 2.69, -0.294], [4.659, 0.897, 0.294], [6.212, 3.586, 0.294], [1.553, 0.897, 0.294], [3.106, 3.586, 0.294], [4.659, 0.897, 2.193], [6.212, 3.586, 2.193], [1.553, 0.897, 2.193], [3.106, 3.586, 2.193], [0.0, 0.0, 2.781], [7.765, 2.69, 2.781], [6.212, 5.38, 2.781], [4.659, 2.69, 2.781], [-0.0, 0.002, 4.687], [7.765, 2.689, 4.679], [6.212, 5.381, 4.678], [4.658, 2.688, 4.677], [4.654, 0.899, 5.277], [6.21, 3.587, 5.268], [1.558, 0.898, 5.273], [3.107, 3.582, 5.27], [6.207, 3.585, 7.164], [1.562, 0.9, 7.172], [3.108, 3.579, 7.17], [4.651, 0.902, 7.18], [0.002, -0.002, 7.722], [7.759, 2.696, 7.764], [6.211, 5.368, 7.775], [4.662, 2.695, 7.786], [0.01, 0.013, 9.582], [7.743, 2.698, 9.663], [6.215, 5.359, 9.691], [4.67, 2.683, 9.706], [1.549, 0.9, 10.274], [3.094, 3.599, 10.291], [4.669, 0.878, 10.288], [6.217, 3.576, 10.34], [2.941, 1.808, 12.283], [9.125, 5.227, 12.448], [6.081, 3.659, 12.304], [7.659, 3.389, 13.426], [6.194, 1.77, 14.998], [3.021, 3.24, 15.494], [6.401, 5.017, 15.086], [7.132, 3.752, 18.455], [4.019, 5.581, 18.374], [4.098, 1.946, 18.537], [8.251, 5.298, 21.521], [2.141, 1.768, 21.529], [5.117, 3.638, 21.418]]}}, {"contact_face": "(100)", "contact_strains_percent": [1.8, -2.1], "area_angstrom2": 41.8, "formula": "Al45La18N45", "electron_barrier_eV": 2.28, "hole_barrier_eV": 3.33, "interface_energy_J_per_m2": 1.15, "rough_electron_barrier_at_the_opposite_face_eV": 2.81, "k_mesh": [6, 4, 1], "largest_force_eV_per_angstrom": 0.103, "relaxation_settled": true, "thickest_mixed_layer_angstrom": 1.8, "contact_atoms": 18, "contact_atoms_over_3.6_angstrom_from_the_semiconductors": 9, "structure_from_the_learned_potential": {"lattice_angstrom": [[4.659, 2.69, 0.0], [-6.212, 5.38, 0.0], [-4.754, 0.33, 38.212]], "species": ["La", "La", "La", "La", "La", "Al", "La", "Al", "Al", "Al", "Al", "N", "N", "N", "N", "N", "Al", "Al", "Al", "Al", "Al", "N", "N", "N", "N", "N", "Al", "Al", "Al", "Al", "Al", "N", "N", "N", "N", "N", "Al", "Al", "Al", "Al", "Al", "N", "N", "N", "N", "N", "Al", "Al", "Al", "Al", "Al", "N", "N", "N", "N", "N", "Al", "Al", "Al", "Al", "Al", "N", "N", "N", "N", "N", "Al", "Al", "Al", "Al", "Al", "N", "N", "N", "N", "N", "Al", "Al", "Al", "Al", "Al", "N", "N", "N", "N", "N", "Al", "Al", "Al", "Al", "Al", "N", "N", "N", "N", "N", "La", "La", "La", "La", "La", "La", "La", "La", "La", "La", "La", "La"], "cartesian_positions_angstrom": [[3.352, 3.716, -15.921], [-4.249, 6.024, -14.964], [-0.002, 4.036, -14.994], [-1.444, 6.451, -13.002], [-2.893, 3.572, -13.012], [-0.754, 1.35, -12.868], [1.539, 2.682, -11.151], [-0.026, 5.383, -10.229], [-3.117, 5.355, -10.235], [-0.022, 0.058, -10.155], [-1.514, 2.643, -10.154], [-3.096, 3.554, -9.742], [-1.577, 6.302, -9.743], [-0.072, 3.648, -9.643], [-4.642, 6.183, -9.643], [3.139, 3.606, -9.565], [0.01, 3.577, -7.762], [1.55, 0.912, -7.763], [-3.096, 3.585, -7.749], [-1.55, 6.286, -7.749], [3.086, 3.575, -7.714], [0.006, 5.388, -7.202], [-3.096, 5.38, -7.201], [-1.557, 2.695, -7.17], [-1.55, 8.063, -7.17], [1.539, 2.682, -7.149], [-3.104, 5.38, -5.272], [-1.552, 2.694, -5.262], [0.001, 5.381, -5.273], [0.004, -0.002, -5.262], [1.549, 2.687, -5.255], [1.556, 0.892, -4.686], [-3.109, 3.588, -4.692], [-1.553, 6.273, -4.692], [3.107, 3.587, -4.688], [-0.002, 3.591, -4.686], [1.553, 0.897, -2.781], [-3.106, 3.586, -2.781], [-1.553, 6.276, -2.781], [3.106, 3.586, -2.781], [0.0, 3.586, -2.781], [-3.106, 5.38, -2.193], [-1.553, 2.69, -2.193], [0.0, 5.38, -2.193], [0.0, 0.0, -2.193], [1.553, 2.69, -2.193], [-3.106, 5.38, -0.294], [-1.553, 2.69, -0.294], [0.0, 5.38, -0.294], [0.0, 0.0, -0.294], [1.553, 2.69, -0.294], [1.553, 0.897, 0.294], [-3.106, 3.586, 0.294], [-1.553, 6.276, 0.294], [3.106, 3.586, 0.294], [0.0, 3.586, 0.294], [1.553, 0.897, 2.193], [-3.106, 3.586, 2.193], [-1.553, 6.276, 2.193], [3.106, 3.586, 2.193], [0.0, 3.586, 2.193], [-3.106, 5.38, 2.781], [-1.553, 2.69, 2.781], [0.0, 5.38, 2.781], [0.0, 0.0, 2.781], [1.553, 2.69, 2.781], [-3.101, 5.379, 4.671], [-1.554, 2.692, 4.671], [0.003, 5.382, 4.671], [0.001, -0.003, 4.671], [1.552, 2.689, 4.674], [1.556, 0.89, 5.276], [-3.106, 3.589, 5.29], [-1.55, 6.274, 5.289], [3.108, 3.587, 5.276], [-0.004, 3.59, 5.277], [3.101, 3.586, 7.155], [-4.655, 6.263, 7.155], [-0.009, 3.596, 7.157], [-1.543, 6.271, 7.176], [-3.103, 3.596, 7.177], [1.538, 2.68, 7.732], [-1.557, 8.067, 7.775], [-1.554, 2.689, 7.783], [-3.097, 5.39, 7.809], [0.016, 5.381, 7.81], [1.493, 2.651, 9.582], [4.614, 2.697, 9.642], [-1.56, 2.65, 9.654], [-3.072, 5.432, 9.695], [0.067, 5.386, 9.697], [3.042, 3.548, 10.257], [1.53, 0.894, 10.323], [-0.005, 3.572, 10.337], [-1.487, 6.283, 10.378], [-3.064, 3.638, 10.391], [-1.45, 4.144, 12.3], [-4.953, 4.801, 12.301], [2.064, 3.075, 12.448], [-0.104, 1.845, 15.177], [-2.73, 6.166, 15.272], [0.899, 5.339, 15.393], [-1.448, 3.984, 17.977], [2.263, 2.955, 17.765], [-5.132, 5.102, 17.761], [0.967, 5.393, 20.185], [-0.045, 1.649, 20.697], [-2.793, 6.418, 20.673]]}, "structure_relaxed_in_r2scan": {"lattice_angstrom": [[4.659, 2.69, 0.0], [-6.212, 5.38, 0.0], [-4.698, 0.324, 38.544]], "species": ["La", "La", "La", "La", "La", "Al", "La", "Al", "Al", "Al", "Al", "N", "N", "N", "N", "N", "Al", "Al", "Al", "Al", "Al", "N", "N", "N", "N", "N", "Al", "Al", "Al", "Al", "Al", "N", "N", "N", "N", "N", "Al", "Al", "Al", "Al", "Al", "N", "N", "N", "N", "N", "Al", "Al", "Al", "Al", "Al", "N", "N", "N", "N", "N", "Al", "Al", "Al", "Al", "Al", "N", "N", "N", "N", "N", "Al", "Al", "Al", "Al", "Al", "N", "N", "N", "N", "N", "Al", "Al", "Al", "Al", "Al", "N", "N", "N", "N", "N", "Al", "Al", "Al", "Al", "Al", "N", "N", "N", "N", "N", "La", "La", "La", "La", "La", "La", "La", "La", "La", "La", "La", "La"], "cartesian_positions_angstrom": [[3.304, 3.697, -15.945], [-4.305, 6.045, -15.061], [-0.025, 4.0, -15.063], [-1.463, 6.417, -12.997], [-2.944, 3.589, -12.994], [-0.791, 1.339, -12.895], [1.549, 2.686, -11.145], [-0.039, 5.387, -10.253], [-3.117, 5.343, -10.261], [-0.019, 0.048, -10.165], [-1.522, 2.649, -10.167], [-3.104, 3.548, -9.72], [-1.585, 6.298, -9.719], [-0.078, 3.652, -9.653], [-4.639, 6.176, -9.654], [3.149, 3.611, -9.569], [0.01, 3.578, -7.782], [1.552, 0.909, -7.782], [-3.099, 3.583, -7.764], [-1.552, 6.284, -7.764], [3.088, 3.576, -7.727], [0.004, 5.386, -7.189], [-3.099, 5.379, -7.189], [-1.555, 2.697, -7.163], [-1.548, 8.064, -7.163], [1.54, 2.682, -7.147], [-3.105, 5.379, -5.278], [-1.552, 2.694, -5.268], [0.0, 5.381, -5.278], [0.004, -0.001, -5.268], [1.548, 2.687, -5.262], [1.557, 0.893, -4.677], [-3.108, 3.587, -4.682], [-1.553, 6.274, -4.682], [3.107, 3.587, -4.679], [-0.001, 3.591, -4.677], [1.553, 0.897, -2.781], [-3.106, 3.586, -2.781], [-1.553, 6.276, -2.781], [3.106, 3.586, -2.781], [0.0, 3.586, -2.781], [-3.106, 5.38, -2.193], [-1.553, 2.69, -2.193], [0.0, 5.38, -2.193], [0.0, 0.0, -2.193], [1.553, 2.69, -2.193], [-3.106, 5.38, -0.294], [-1.553, 2.69, -0.294], [0.0, 5.38, -0.294], [0.0, 0.0, -0.294], [1.553, 2.69, -0.294], [1.553, 0.897, 0.294], [-3.106, 3.586, 0.294], [-1.553, 6.276, 0.294], [3.106, 3.586, 0.294], [0.0, 3.586, 0.294], [1.553, 0.897, 2.193], [-3.106, 3.586, 2.193], [-1.553, 6.276, 2.193], [3.106, 3.586, 2.193], [0.0, 3.586, 2.193], [-3.106, 5.38, 2.781], [-1.553, 2.69, 2.781], [0.0, 5.38, 2.781], [0.0, 0.0, 2.781], [1.553, 2.69, 2.781], [-3.103, 5.378, 4.678], [-1.556, 2.692, 4.678], [0.001, 5.383, 4.678], [-0.001, -0.003, 4.678], [1.55, 2.688, 4.68], [1.554, 0.89, 5.267], [-3.107, 3.589, 5.282], [-1.551, 6.274, 5.281], [3.105, 3.586, 5.266], [-0.005, 3.591, 5.268], [3.099, 3.583, 7.162], [-4.658, 6.263, 7.161], [-0.011, 3.596, 7.162], [-1.544, 6.272, 7.183], [-3.104, 3.597, 7.185], [1.534, 2.68, 7.719], [-1.558, 8.068, 7.754], [-1.554, 2.687, 7.757], [-3.099, 5.392, 7.783], [0.014, 5.38, 7.785], [1.486, 2.65, 9.588], [4.615, 2.696, 9.644], [-1.561, 2.65, 9.649], [-3.077, 5.43, 9.698], [0.06, 5.388, 9.701], [3.033, 3.544, 10.222], [1.528, 0.892, 10.299], [-0.01, 3.574, 10.309], [-1.49, 6.288, 10.331], [-3.059, 3.637, 10.327], [-1.486, 4.105, 12.318], [-5.008, 4.808, 12.351], [2.096, 3.072, 12.453], [-0.109, 1.82, 15.342], [-2.709, 6.204, 15.418], [0.914, 5.368, 15.49], [-1.417, 4.029, 17.976], [2.222, 3.091, 17.905], [-5.084, 4.963, 17.928], [0.945, 5.386, 20.373], [0.025, 1.527, 20.869], [-2.862, 6.522, 20.89]]}}], "notes_on_the_results": {"notes": ["in 1 of its 2 cells the two crystals have mixed, so the interface isn't abrupt: the barrier there is that of the mixed layer found, and not of the contact's own crystal and face, and the interface energy includes the heat of that reaction, as far as this thin cell and short search let it go"]}, "run_times": ["structure search with the learned potential PET-MAD, 2 runs (88 to 108 atoms): 310 to 506 s each on 16 vCPUs (AMD EPYC, Intel Xeon).", "r²SCAN relaxation in our DFT code, 2 runs (88 to 108 atoms): 273 to 374 s each on 16 vCPUs (AMD EPYC, Intel Xeon).", "r²SCAN single point in our DFT code (88 atoms): 140 s on 16 vCPUs (AMD EPYC).", "r²SCAN single point in our DFT code (108 atoms): 91 s on 16 vCPUs (AMD EPYC)."]}